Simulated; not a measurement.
{"material": "Ruddlesden–Popper Ca₂TiO₄, as a (001) film at 0% biaxial strain", "wanted": "its permittivity, soft modes and gap, as a capacitor's dielectric", "series": ["Ruddlesden–Popper A₂TiO₄, as a (001) film at 0% biaxial strain: A changes", "Ruddlesden–Popper Ca₂TiO₄, as a (001) film under biaxial strain: the strain changes", "Ruddlesden–Popper Ca₂MO₄, as a (001) film at 0% biaxial strain: M changes", "Ruddlesden–Popper Caₙ₊₁TiₙO₃ₙ₊₁, as a (001) film at 0% biaxial strain: n changes"], "method": "Plane-wave PAW DFT in VASP 6.6.1 (a patched build, r10), at 0 K and without spin, in a neutral periodic cell, Ca₈Ti₄O₁₆. It has a cutoff of 600 eV, mostly the GW potentials, a correction for Pulay stress, and 8 k-points, moved a quarter of a step off Γ. The learned potential PET-MAD searched for distortions from 33 shaken starts, and PBEsol relaxed its lowest 3 minima and went on from the lowest. Each functional relaxed the atoms and the lattice itself, and went on downhill wherever a vibration at Γ was unstable, alone or with a strain, whose stiffness was taken from the learned potential. So only distortions with this cell's period were tried. The film is a bulk cell with no surfaces, which can stretch and shear out of its plane. Its strain is counted from the stress-free cell's lattice in the same functional, made tetragonal at its own volume, and is positive in tension. Force constants are by central differences: along all 81 directions in PBEsol, and along the soft and polar ones (16 in r²SCAN+rVV10 and 16 in the LDA) in the others, with PBEsol's between the rest. Optical permittivities and Born charges are by perturbation theory, which VASP doesn't have for meta-GGAs. So each permittivity that is labelled r²SCAN+rVV10 has that functional's structure and forces, but PBEsol's optical part and Born charges on that structure. For fields of 1 MV/cm, the atoms are relaxed at fixed strain under the field's forces on their zero-field Born charges, with the symmetry that the field leaves. Gaps are on a finer mesh through Γ. A hybrid's is for the r²SCAN+rVV10 structure, as PBEsol's gap there plus the hybrid's change from it on a coarse mesh. The dielectric-dependent hybrid is PBE0 with its share of exact exchange set to 1 over PBEsol's mean optical permittivity there.", "definitions": "Permittivities are relative and at fixed strain, for one domain with classical ions at 0 K, and have no part from moving walls, hopping defects or carriers. a, b and c are the conventional axes of the ideal Ruddlesden–Popper structure, as this cell deforms them. Where it shears them, values along a, b and c are along the three perpendicular directions that lie nearest to them. A mean is a third of the trace. A numerical range is for every force constant being 0.1 eV/Å² stiffer or softer, and a permittivity is given as over a value where a direction that carries a dipole is too flat to resolve. The permittivity between two fields is the change in electric displacement over the change in field, each applied to the relaxed cell. An axis's soft mode is the lowest transverse vibration that gives at least a tenth of the ions' permittivity along it, or else the one that gives most. Where several give about a tenth, a slight change in the forces can change which that is. Even with no strain, a film's plane can split equal vibrations, and so their share. Vibrations within 5 per cm of each other count as one. A negative frequency is an imaginary one. A polar distortion is one that allows a polarisation which the ions on their ideal sites wouldn't, and may be only a dopant's off-centring. Shifts are from the nearest ideal sites, less the anions' mean shift. Their polarisation has no part from the electrons, and includes that of the atoms that move around a dopant or vacancy, which isn't ferroelectricity. Space groups hold within 0.012 Å, and coordinations are Hoppe's effective ones. A cell's framework is the bonds of the cations on Ti's sites, up to 1.3 times each one's mean length. The cell counts as its phase while it keeps most of the ideal framework's bonds, gains few others, and keeps roughly its shape, so it may be tilted, distorted, or rebuilt around a dopant.", "known_errors": ["Against measurements, where the first method is judged by marks that were set beforehand. In these checks alone, a cell with any polar distortion counts as having a 1/ε of 0, since none of the measured crystals is ferroelectric.", "1/ε of titanates and KTaO₃ at room temperature, in r²SCAN+rVV10, PBEsol and the LDA: 5 values are off by a mean 46%, 61% and 32%, or with signs −43%, −61% and −12% (mark 20%). That misses. Scored again afterwards, with each polar cell's own permittivity: 5 values are off by a mean 36%, 42% and 32%, or with signs −33%, −41% and −12%.", "1/ε of rutile, titanates and BaZrO₃ under 50 K, in r²SCAN+rVV10, PBEsol and the LDA: 6 values are off by a mean 32%, 49% and 31%, or with signs −27%, −49% and −2.7% (mark 20%). That misses.", "1/ε between undoped oxides or their axes, in r²SCAN+rVV10, PBEsol and the LDA: 20 changes are off by 23%, 24% and 26% of their mean size (mark 50%); the sign is right in 20, 20 and 20 of 20 (mark 80%). That passes. Scored again afterwards, with each polar cell's own permittivity: 20 changes are off by 24%, 26% and 26% of their mean size; the sign is right in 20, 19 and 20 of 20.", "Whether a crystal, alloy or strained film is ferroelectric when cold, in r²SCAN+rVV10, PBEsol and the LDA: it's right in 17, 15 and 17 of 19 (mark 80%). That passes.", "Anatase's soft mode under strain, with no measurement on strained rutile, in r²SCAN+rVV10, PBEsol and the LDA: 3 changes are off by 113%, 121% and 62% of their mean size (mark 50%); the sign is right in 3, 3 and 3 of 3 (mark 100%). That misses.", "SrTiO₃'s permittivity between ±1 MV/cm at room temperature, from a fit that is probably extrapolated, and which of two directions in rutile a field lowers more, in r²SCAN+rVV10, PBEsol and the LDA: 1 value is off by 39%, 54% and 17%, or with signs 39%, 54% and 17% (mark 30%); the sign is right in 1, 1 and 1 of 1 (mark 100%). That misses.", "Undoped oxides' soft modes at room temperature, in r²SCAN+rVV10, PBEsol and the LDA: 11 values are off by a mean 17%, 27% and 15%, or with signs −14%, −27% and −9% (mark 15%). That misses.", "Lattice constants from rutile to RuO₂, IrO₂ and SnO₂, in r²SCAN+rVV10, PBEsol and the LDA: 6 changes are off by 10%, 17% and 16% of their mean size (mark 20%); the sign is right in 6, 6 and 6 of 6 (mark 100%). That passes.", "Undoped oxides' lattice constants at room temperature, in r²SCAN+rVV10, PBEsol and the LDA: 12 values are off by a mean 0.2%, 0.3% and 1.2%, or with signs −0.2%, −0.3% and −1.2% (mark 0.5%). That passes.", "Undoped oxides' optical permittivity, which for the first method is PBEsol's on its structure, in r²SCAN+rVV10, PBEsol and the LDA: 7 values are off by a mean 15%, 16% and 15%, or with signs 15%, 16% and 15% (mark 10%). That misses.", "Undoped oxides' gaps, mostly optical ones, in HSE06, the dielectric-dependent hybrid, r²SCAN+rVV10, PBEsol and the LDA: 18 values are off by a mean 8%, 6%, 29%, 42% and 40%, or with signs −2.6%, 3.0%, −29%, −42% and −40% (mark 10%); 11 changes are off by 38%, 20%, 38%, 48% and 43% of their mean size (mark 50%); the sign is right in 10, 11, 10, 9 and 10 of 11 (mark 80%). That passes.", "A ferroelectric cell's permittivity is that of one frozen domain. So a dopant or strain that makes it more polar can lower it here, and yet raise it at room temperature, by bringing the Curie point nearer. No such permittivity has a check against measurements.", "A finer k-mesh moved a soft mode's force constant by up to 0.1 eV/Å² in rutile, anatase and SrTiO₃, which is about 3% of a permittivity of 100, and 30% of one of 1,000. Equivalent axes can differ by as much. Four cases were repeated whole on finer meshes, which moved their gaps by under 1%.", "In the first 63 repeats in Quantum ESPRESSO, with other potentials, PBEsol's 1/ε differed by a median 3%. Soft crystals differed more: KTaO₃'s permittivity was about 330 here and 2,500 there, and BaO's 109 and 75.", "The learned potential slightly favours polar forms. Of the first 135 cells that were searched again from another seed, two ended lower, by 1 and 4 meV per formula unit. "], "static_permittivity_normal_to_the_film": {"r²SCAN+rVV10": 18.1, "PBEsol": 18.6, "LDA": 17.5}, "static_permittivity_along_a_b_c": {"r²SCAN+rVV10": [72.2, 72.2, 18.1], "PBEsol": [85.6, 85.6, 18.6], "LDA": [63.3, 63.3, 17.5]}, "mean_static_permittivity": {"r²SCAN+rVV10": 54.2, "PBEsol": 63.3, "LDA": 48.1}, "principal_static_permittivities": {"r²SCAN+rVV10": [18.1, 61.3, 83.1], "PBEsol": [18.6, 78.1, 93.1], "LDA": [17.5, 58.0, 68.7]}, "optical_permittivity_along_a_b_c": {"PBEsol on the r²SCAN+rVV10 structure": [5.15, 5.15, 4.84], "PBEsol": [5.13, 5.13, 4.8], "LDA": [5.16, 5.16, 4.83]}, "normal to the film": {"static_permittivity's_numerical_range": {"r²SCAN+rVV10": [17.9, 18.2], "PBEsol": [18.5, 18.8], "LDA": [17.4, 17.6]}, "permittivity_between_fields_of_±1_MV_per_cm": {"r²SCAN+rVV10": 18.1, "PBEsol": 18.6, "LDA": 17.5}, "polarisation_gained_in_each_field_uC_per_cm2": {"r²SCAN+rVV10": [1.51, 1.51], "PBEsol": [1.56, 1.56], "LDA": [1.46, 1.46]}, "energy_stored_in_each_field_J_per_cm3": {"r²SCAN+rVV10": [0.76, 0.76], "PBEsol": [0.78, 0.78], "LDA": [0.73, 0.73]}}, "soft_mode_along_a_b_c_per_cm": {"r²SCAN+rVV10": [118, 118, 270], "PBEsol": [115, 115, 262], "LDA": [125, 125, 272]}, "its_share_of_the_ions'_permittivity": {"r²SCAN+rVV10": [0.36, 0.36, 0.1], "PBEsol": [0.34, 0.34, 0.14], "LDA": [0.25, 0.25, 0.13]}, "the_cell's_lowest_and_highest_optical_vibration_per_cm": {"PBEsol": [91, 790]}, "gap_eV": {"r²SCAN+rVV10": 2.85, "PBEsol": 2.4, "LDA": 2.4, "HSE06": 4.02, "dielectric-dependent hybrid": 4.27}, "dielectric-dependent_hybrid's_share_of_exact_exchange": 0.198, "space_group": {"r²SCAN+rVV10": "Pbca", "PBEsol": "Pbca", "LDA": "Pbca"}, "a_b_c_A": {"r²SCAN+rVV10": [3.802, 3.802, 11.888], "PBEsol": [3.814, 3.814, 11.78], "LDA": [3.773, 3.773, 11.668]}, "angles_deg": {"r²SCAN+rVV10": [90.0, 90.0, 90.0], "PBEsol": [90.0, 90.0, 90.0], "LDA": [90.0, 90.0, 90.0]}, "volume_per_formula_unit_A3": {"r²SCAN+rVV10": 85.92, "PBEsol": 85.67, "LDA": 83.04}, "mean_polar_shift_of_Ti_along_a_b_c_A": {"r²SCAN+rVV10": [0.0, 0.0, 0.0], "PBEsol": [0.0, 0.0, 0.0], "LDA": [0.0, 0.0, 0.0]}, "mean_angle_at_the_anions_that_join_octahedra_deg": {"r²SCAN+rVV10": 157.7, "PBEsol": 157.0, "LDA": 156.4}, "as_a_film": {"normal_along_a_b_c": [0.0, 0.0, 1.0], "mean_stress_in_the_plane_GPa": {"r²SCAN+rVV10": 0.0, "PBEsol": 0.0, "LDA": 0.0}, "energy_over_the_stress-free_cell_meV_per_formula_unit": {"r²SCAN+rVV10": 0.6, "PBEsol": 0.0, "LDA": 0.1}}, "what_explains_them_in_r²SCAN+rVV10": {"by_element": {"Ca": {"mean_bond_A": 2.407, "shortest_bond_A": 2.264, "coordination": 6.0, "largest_shift_A": 0.18, "mean_PBEsol_born_charge_along_a_b_c_e": [2.32, 2.32, 2.68]}, "Ti": {"mean_bond_A": 1.947, "shortest_bond_A": 1.937, "coordination": 6.0, "largest_shift_A": 0.0, "mean_PBEsol_born_charge_along_a_b_c_e": [6.82, 6.82, 5.22]}, "O": {"largest_shift_A": 0.38, "mean_PBEsol_born_charge_along_a_b_c_e": [-2.86, -2.86, -2.65]}}, "framework's_bonds": {"ideal": 24, "lost": 0, "new": 0}, "valence_edge": {"over_the_mean_potential_at_the_oxygen_cores_eV": 121.68, "elements'_shares": {"O": 0.95}}, "conduction_edge": {"over_the_mean_potential_at_the_oxygen_cores_eV": 124.52, "elements'_shares": {"Ti": 0.95}}}, "changes": {"from": "Ruddlesden–Popper Ca₂TiO₄, stress-free", "1000 over the mean static permittivity": {"r²SCAN+rVV10": 0.3, "PBEsol": 0.1, "LDA": 0.1, "methods_agree_on_the_sign": "too close to tell"}, "the gap, in eV": {"r²SCAN+rVV10": 0.01, "PBEsol": 0.0, "LDA": 0.0, "HSE06": 0.0, "dielectric-dependent hybrid": 0.0, "methods_agree_on_the_sign": "too close to tell"}}, "r²SCAN+rVV10_structure": {"cell_A": [[3.802, 3.802, 0.0], [3.802, -3.802, 0.0], [0.0, 0.0, -11.888]], "fractional_positions": {"Ca": "0.0110 0.5284 0.1491; 0.9890 0.4716 0.8509; 0.4890 0.0284 0.1491; 0.5110 0.9716 0.8509; 0.0110 0.9716 0.6491; 0.9890 0.0284 0.3509; 0.4890 0.4716 0.6491; 0.5110 0.5284 0.3509", "Ti": "0.0000 0.5000 0.5000; 0.5000 0.0000 0.5000; 0.0000 0.0000 0.0000; 0.5000 0.5000 0.0000", "O": "0.0528 0.5139 0.6637; 0.9472 0.4861 0.3363; 0.2911 0.2913 0.4826; 0.0528 0.9861 0.1637; 0.9472 0.0139 0.8363; 0.4472 0.0139 0.6637; 0.5528 0.9861 0.3363; 0.2911 0.2087 0.9826; 0.2089 0.7913 0.4826; 0.2089 0.7087 0.9826; 0.7911 0.2087 0.5174; 0.7089 0.7087 0.5174; 0.4472 0.4861 0.1637; 0.5528 0.5139 0.8363; 0.7089 0.7913 0.0174; 0.7911 0.2913 0.0174"}}, "run_times": ["a search with the learned potential PET-MAD, 2 runs (28 atoms): 81 to 83 s each on 16 vCPUs (AMD EPYC).", "PBEsol relaxation in VASP, 8 runs (28 atoms): 178 to 352 s each on 16 vCPUs (AMD EPYC, Intel Xeon).", "PBEsol forces on displaced atoms in VASP, 4 runs (28 atoms): 705 to 1,317 s each on 16 vCPUs (AMD EPYC).", "r²SCAN+rVV10 relaxation in VASP, 2 runs (28 atoms): 850 to 891 s each on 16 vCPUs (AMD EPYC).", "PBEsol permittivity and Born charges by perturbation theory in VASP, 3 runs (28 atoms): 918 to 1,285 s each on 16 vCPUs (AMD EPYC, Intel Xeon).", "r²SCAN+rVV10 forces on displaced atoms in VASP, 6 runs (28 atoms): 586 to 1,077 s each on 16 vCPUs (AMD EPYC, Intel Xeon).", "r²SCAN+rVV10 relaxation under constant forces in VASP (28 atoms): 829 s on 16 vCPUs (AMD EPYC).", "r²SCAN+rVV10 levels on a fine mesh in VASP (28 atoms): 580 s on 16 vCPUs (AMD EPYC).", "PBEsol relaxation under constant forces in VASP (28 atoms): 195 s on 16 vCPUs (Intel Xeon).", "PBEsol levels on a fine mesh in VASP, 3 runs (28 atoms): 210 to 243 s each on 16 vCPUs (AMD EPYC).", "LDA relaxation in VASP, 2 runs (28 atoms): 175 to 285 s each on 16 vCPUs (AMD EPYC, Intel Xeon).", "LDA forces on displaced atoms in VASP, 2 runs (28 atoms): 755 to 834 s each on 16 vCPUs (AMD EPYC).", "LDA permittivity and Born charges by perturbation theory in VASP (28 atoms): 761 s on 16 vCPUs (AMD EPYC).", "LDA relaxation under constant forces in VASP (28 atoms): 180 s on 16 vCPUs (AMD EPYC).", "LDA levels on a fine mesh in VASP (28 atoms): 203 s on 16 vCPUs (AMD EPYC).", "HSE06 single point in VASP, 2 runs (28 atoms): 1,084 to 1,615 s each on 32 vCPUs (AMD EPYC).", "dielectric-dependent hybrid single point in VASP (28 atoms): 864 s on 32 vCPUs (AMD EPYC)."]}